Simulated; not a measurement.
{"formula": "KH4C2PO6", "space_group": "P2_1", "property": "band gap under pressure", "method": {"name": "r²SCAN, from cells of slightly less and more volume with the shape and atoms relaxed, at 0 K", "program": "dft", "known_error": "In our tests of r²SCAN on nine mostly stiff crystals without moments, the gap's dE/d ln V was on average 1.0 eV from the measured one and its dE/dP 7 meV per GPa, though a soft crystal's error per GPa can be many times that."}, "notes": ["The remaining notes are on the crystal's structure and ground state.", "The gap in r²SCAN is typically 20 to 30% too narrow, by our tests."], "values": {"gap_slope_with_pressure_meV_per_GPa": 84.1, "gap_slope_with_log_volume_eV": -1.44, "least_direct_gap_slope_with_log_volume_eV": -1.29, "hydrostatic_bulk_modulus_GPa": 17.1}, "structure": {"cell": {"a": 7.89, "b": 4.591, "c": 8.589, "beta": 100.09}, "sites": [["K", "2a", 0.2136, 0, 0.0305], ["H", "2a", 0.0492, 0.3714, 0.7137], ["H", "2a", 0.2142, 0.2611, 0.4991], ["H", "2a", 0.3813, 0.3989, 0.4077], ["H", "2a", 0.4781, 0.1029, 0.792], ["C", "2a", 0.1343, 0.5863, 0.33], ["C", "2a", 0.2691, 0.4602, 0.4583], ["P", "2a", 0.3692, 0.5536, 0.7617], ["O", "2a", 0.0579, 0.8196, 0.3699], ["O", "2a", 0.1012, 0.4705, 0.199], ["O", "2a", 0.2129, 0.4367, 0.8205], ["O", "2a", 0.318, 0.6643, 0.583], ["O", "2a", 0.4549, 0.8095, 0.8524], ["O", "2a", 0.4941, 0.8078, 0.2454]], "relaxed_in": "r²SCAN", "starting_structure": "a measured one from the Crystallography Open Database"}, "ground_state": {"method": "r²SCAN", "program": "dft", "energy_above_hull_meV_per_atom": 101, "band_gap_eV": 5.75, "magnetic_order": "none"}, "notes_on_the_results": {"notes": ["With 2% less and more volume (steps of 0.02 in ln V), and the shape and atoms relaxed, the pressure changes by +0.36 and −0.33 GPa, which is a bulk modulus of 17.1 GPa. Each 1% of volume changes a by 0.75%, b by 0.12% and c by 0.23%, and the angles too.", "The r²SCAN gap changes by +29 meV when squeezed and by −28 meV when stretched, so dE/d ln V is −1.44 eV and dE/dP is 84.1 meV per GPa.", "The least direct gap changes by +25 meV when squeezed and by −27 meV when stretched, so its dE/d ln V is −1.29 eV and its dE/dP is 75.7 meV per GPa."]}, "run_times": {"this_property": ["r²SCAN relaxation in a fixed cell, 9 runs (28 atoms, 120 k-points): from 38 s (7 steps) to 63 s (10 steps) on 16 vCPUs (AMD EPYC), summing to 7.1 min.", "r²SCAN single point with band energies, 3 runs (28 atoms, 32 k-points): from 16 s (bands at 63 k-points) to 16 s (bands at 56 k-points) on 16 vCPUs (AMD EPYC), summing to 48 s.", "Together these used 2.1 vCPU-hours."]}}